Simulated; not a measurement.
{"formula": "MnGaAl", "space_group": "P4_2/mmc", "property": "surface energy and work function", "of": {"face": "(0 0 1)", "termination": "half a plane of Mn, with GaAl at 1.32 Å beneath it as cut"}, "method": {"name": "r²SCAN on a slab", "program": "dft", "known_error": "In our r²SCAN tests on four faces of Fe and Ni, work functions were 0.25 to 1.0 eV too low, and Fe's mean surface energy matched measurement; other magnets' are untested."}, "notes": ["The slab was started in the crystal's magnetic order, and no other was tried at the face.", "The surface stress is rough: in our test on one face of a metal, it went from 0.8 to 1.9 N/m with the mesh and the thickness.", "The moments are sizes, for each element's outermost atoms, however deep those lie. Each is within a sphere whose radius is about 0.4 of its atom's shortest bond, so a change in that bond at the face changes the value by that alone.", "The cut leaves half of one plane on each side, and a face that ends in a whole plane can have very different values.", "The cut breaks 10.8 Ga–Al (2.64 Å), 10.8 Mn–Al (2.52 Å), 10.8 Mn–Ga (2.52 Å) and 5.4 Mn–Mn (2.64 Å) bonds per nm², for the two new faces together.", "The slab is bare and stoichiometric. A learned potential (PET-OMat) chose its cut and starting positions, from which r²SCAN relaxed it. A reconstruction may have been missed, and no other thickness was tried.", "The remaining notes are on the crystal's structure and ground state.", "r²SCAN can give a metal moments that are too large, or that the real one lacks, and can choose the wrong order."], "structure": {"cell": {"a": 4.305, "c": 5.275}, "sites": [["Mn", "2e", 0, 0, 0.25], ["Ga", "2c", 0, 0.5, 0], ["Al", "2d", 0, 0.5, 0.5]], "relaxed_in": "r²SCAN", "starting_structure": "a calculated one from the Alexandria database", "slab": {"atoms": 24, "thickness_A": 10.5, "surface_cell": {"a": 6.09, "b": 6.09, "gamma": 90.0}}}, "values": {"surface_energy_J_per_m2": 1.74, "work_function_eV": 4.04, "tensile_surface_stress_averaged_over_directions_N_per_m": 0.9, "outer_atoms_move_out_from_slab_middle_A": {"Mn": 0.01}, "moment_within_spheres_of_topmost_atoms_μB": {"Mn": 3.82}, "their_moment_within_spheres_in_the_crystal_μB": {"Mn": 2.42}}, "ground_state": {"method": "r²SCAN", "program": "dft", "energy_above_hull_meV_per_atom": 61, "magnetic_order": "antiferromagnetic"}, "notes_on_the_results": {"notes": ["Another cut of this face gives 1.68 J/m², as the mean of its two sides."]}, "run_times": {"this_property": ["The learned potential PET-OMat, first guess at the structure, which DFT may not use (12 atoms): 10 s on 4 vCPUs (AMD EPYC).", "The learned potential PET-OMat, screening and relaxations of candidate slabs, 3 runs (at most 96 atoms): from 36 s (1 face) to 2.9 min (13 faces) on 16 vCPUs, summing to 5.0 min.", "r²SCAN relaxation in a fixed cell, 7 runs (spin-polarised, cell with vacuum): from 61 s (24 atoms, 36 k-points, 5 steps) to 44 min (96 atoms, 15 k-points, 14 steps) on 16 vCPUs (Intel Xeon), summing to 57 min.", "r²SCAN single point, 11 runs (spin-polarised): from 19 s (24 atoms, 81 k-points, cell with vacuum) to 17 min (96 atoms, 28 k-points, cell with vacuum) on 16 vCPUs, summing to 29 min.", "Together these used 24 vCPU-hours.", "These runs were for 7 cuts of its faces together."]}}